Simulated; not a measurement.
{"formula": "LiTlSnBr4", "space_group": "P2_1/m", "property": "relaxed structure and formation energy", "method": {"name": "r²SCAN+rVV10", "program": "our DFT code"}, "notes": ["The values with spin–orbit coupling rest on a further run, with no atom moved. All the others leave it out. In our tests on six compounds, our DFT code and VASP differed by 0.01 eV per atom on average in the coupling's effect on the formation energy.", "The hull is built from a list of measured and predicted phases of these elements, in the same method. Most of those were relaxed by a learned potential and then loosely by DFT, which in a few left the potential's cell as it was.", "Without spin–orbit coupling, which lowers free atoms of Tl, Pb, Bi and Po, the cohesive energy is too high.", "A label such as Br1 counts that element's sites, in the structure's order.", "The formation energy is relative to bcc Li, hcp Tl, grey Sn and solid Br₂.", "Our list of phases has no other structure of this formula, so none was compared.", "Without spin–orbit coupling, the gap in r²SCAN+rVV10 of a halide of Tl or Pb is typically about 10% too narrow.", "With spin–orbit coupling a gap in r²SCAN+rVV10 is usually too narrow, so it needn't be nearer the real one than the gap without."], "values": {"formation_energy_eV_per_atom": -1.083, "energy_above_hull_meV_per_atom": 56, "cohesive_energy_eV_per_atom": 2.99, "band_gap_eV": 2.83, "gap_is_direct": false, "least_direct_gap_eV": 2.94, "density_g_per_cm3": 5.15, "volume_Å3_per_atom": 29.94, "magnetic_order": "none", "formation_energy_with_spin_orbit_eV_per_atom": -1.051, "band_gap_with_spin_orbit_eV": 2.62, "least_direct_gap_with_spin_orbit_eV": 2.7, "dimensions_of_bonding": 3, "is_polar": false, "nearest_neighbours_Å": {"Li–Br": 2.43, "Sn–Br": 2.82, "Tl–Br": 3.16}, "neighbours": {"Li": "4 Br (1 at 2.43 and 3 at 2.47 Å) [LiBr₄ tetrahedron, angles 96 to 115°]", "Tl": "6 Br at 3.16 to 3.41 Å [2 more Br at 3.80 Å]", "Sn": "6 Br at 2.82 to 3.38 Å [SnBr₆ trigonal prism; 2 more Br at 3.85 Å]", "Br1": "1 Li at 2.47 Å, 1 Sn at 2.82 Å and 1 Tl at 3.33 Å", "Br2": "1 Li at 2.43 Å, 1 Sn at 3.09 Å and 1 Tl at 3.16 Å", "Br3": "1 Li at 2.47 Å, 2 Sn at 2.91 and 3.38 Å and 2 Tl at 3.40 and 3.41 Å"}, "shortest_distances_of_other_pairs_Å": {"Li–Sn": 3.56, "Li–Tl": 3.84}, "lowest_mixture_of_other_formulas": [{"formula": "TlSn2Br5", "space_group": "I4/mcm", "share_of_atoms": 0.457, "formation_energy_eV_per_atom": -0.884, "structure_is_from": "the Materials Project"}, {"formula": "LiBr", "space_group": "Fm-3m", "share_of_atoms": 0.286, "formation_energy_eV_per_atom": -1.736, "structure_is_from": "the Materials Project"}, {"formula": "Tl3SnBr5", "space_group": "P2_12_12_1", "share_of_atoms": 0.257, "formation_energy_eV_per_atom": -0.927, "structure_is_by_analogy": true}], "energy_above_that_mixture_meV_per_atom": 56}, "structure": {"cell": {"a": 6.935, "b": 7.188, "c": 8.865, "beta": 108.46}, "sites": [["Li", "2e", 0.2152, 0.25, 0.3082], ["Tl", "2e", 0.7567, 0.25, 0.9267], ["Sn", "2e", 0.7631, 0.25, 0.4165], ["Br", "2e", 0.4303, 0.25, 0.1329], ["Br", "2e", 0.4343, 0.25, 0.5833], ["Br", "4f", -0.0352, 0.5054, 0.2611]], "relaxed_in": "r²SCAN+rVV10", "before_relaxation": {"source": "a calculated one from the Alexandria database", "space_group": "P2_1/m", "cell": {"a": 7.188, "b": 7.653, "c": 8.946, "beta": 107.67}, "sites": [["Li", "2e", 0.2412, 0.25, 0.3193], ["Tl", "2e", 0.7681, 0.25, 0.9471], ["Sn", "2e", 0.7845, 0.25, 0.4553], ["Br", "2e", 0.4655, 0.25, 0.1551], ["Br", "2e", 0.471, 0.25, 0.5921], ["Br", "4f", 0.0035, 0.5011, 0.2758]]}}, "notes_on_the_results": {"notes": ["DFT reaches this structure both by itself and after a learned potential has taken the relaxation's first steps. No distortion of lower symmetry was looked for, except any that an order of spins or orbitals brings, so the crystal may be unstable against one.", "Through its 4 Br, Li shares edges with 1 Tl and 2 Sn, and corners with 4 Tl and 2 Sn. Through its 6 Br, Tl shares faces with 2 Sn, edges with 1 Li and 2 Tl, and corners with 4 Li and 4 Sn. Through its 6 Br, Sn shares faces with 2 Tl, edges with 2 Li and 2 Sn, and corners with 2 Li and 4 Tl.", "No moments survive from a start with parallel spins.", "The band gap is indirect, from a point near k = (0.18, 0.14, 0.27) to a point near k = (0.5, 0.2, 0). The least direct gap lies at a point near k = (0.5, 0.17, 0). Here k is in the reciprocal axes of the conventional cell."], "on_the_method": {"known_error": "On compounds with a large volume per atom in our tests, it missed measured formation enthalpies by 0.06 eV per atom and volumes by 1.7% on average. Its competing phases and elements may have used any of our builds. Put on one zero, their energies agreed within 0.13 meV per atom in nine of ten, but about one magnetic run in fifty ended in another state."}}, "run_times": {"relaxation_and_ground_state": ["The learned potential PET-MAD, first guess at the structure, which DFT may not use (14 atoms): 14 s on 4 vCPUs (AMD EPYC).", "Our DFT code, r²SCAN+rVV10 single point, 3 runs (14 atoms): from 4 s (16 k-points) to 9 s (24 k-points, spin-polarised) on 4 vCPUs (AMD EPYC), summing to 21 s.", "Our DFT code, r²SCAN+rVV10 relaxation, 4 runs (14 atoms): from 5 s (16 k-points, 5 steps) to 20 s (24 k-points, 10 steps) on 16 vCPUs (Intel Xeon), summing to 49 s.", "Our DFT code, r²SCAN+rVV10 single point with band energies, 4 runs (14 atoms, 24 k-points): from 3 s (bands at 23 k-points) to 13 s (bands at 60 k-points) on 16 vCPUs, summing to 32 s.", "Our DFT code, r²SCAN+rVV10+SOC single point with band energies, 2 runs (14 atoms, 16 k-points): 9 s (with a search for the band edges over many further k-points) and 15 s (bands at 16 k-points) on 16 vCPUs (Intel Xeon).", "Together these used 30 vCPU-minutes."]}}